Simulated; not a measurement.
{"formula": "SnNb2F11", "space_group": "Ibam", "property": "band gap", "method": {"name": "HSE06, without phonons or spin–orbit coupling", "program": "dft", "known_error": "In our tests HSE06 and r²SCAN disagreed on which magnets are half-metals, as on Co₂MnSi and Co₂FeSi, and we have no test of one spin's gap against measurement."}, "notes": ["HSE06 exaggerates a metal's splitting of the spins, and can make a half-metal of one that really has no such gap, or no moments.", "The calculation keeps the crystal's symmetry, so it could miss a gap that needs orbitals or charges to order, or atoms to pair.", "Spin–orbit coupling, which is left out, can open a gap in a partly filled 4d or 5d shell.", "An atomic sphere holds only a third to three quarters of a 4d or 5d ion's spin.", "The remaining notes are on the crystal's structure and ground state.", "Without a U, r²SCAN can turn an insulating oxide or halide with moments into a metal.", "r²SCAN can give a metal moments that are too large, or that the real one lacks, and can choose the wrong order."], "caution": "The crystal's structure or ground state is in some doubt; see the notes after the results.", "structure": {"cell": {"a": 7.693, "b": 10.001, "c": 11.108}, "sites": [["Sn", "4a", 0, 0, 0.25], ["Nb", "8j", 0.1312, 0.3202, 0], ["F", "4d", 0.5, 0, 0], ["F", "8j", 0.1336, 0.7179, 0], ["F", "16k", 0.0995, 0.1922, 0.1298], ["F", "16k", 0.2452, 0.0758, 0.3792]], "relaxed_in": "r²SCAN", "starting_structure": "a calculated one from the Alexandria database"}, "values": {"band_gap_eV": 0.0, "gap_of_one_spin_eV": 4.2, "sizes_of_the_largest_moments_within_atomic_spheres_μB": {"Nb": 0.24}}, "ground_state": {"method": "r²SCAN", "program": "dft", "energy_above_hull_meV_per_atom": 43, "band_gap_eV": 0.0, "band_gap_with_spin_orbit_eV": 0.0, "magnetic_order": "ferromagnetic", "kind_of_order_is_decided_in_this_method": false}, "notes_on_the_results": {"notes": ["The bands touch, cross or nearly do, so any gap is under 0.05 eV.", "The band edges aren't followed once the gap has closed, so how far the bands overlap or have crossed is unknown.", "It is a half-metal in HSE06: the minority spin has a gap of 4.20 eV, with the Fermi level about 3.0 eV above the gap's lower edge.", "In r²SCAN it is a half-metal too.", "The remaining notes are on the crystal's structure and ground state.", "The magnetic order is undecided, since the lowest states are too close to rank with confidence."]}, "run_times": {"this_property": ["HSE06 single point with band energies, 2 runs (28 atoms, 45 k-points, bands at 10 k-points, spin-polarised): 70 s to 2.2 min each on 32 vCPUs (AMD EPYC).", "PBEsol+U single point, 2 runs (28 atoms, 2×2×2 k-mesh, spin-polarised): 12 to 16 s each on 4 vCPUs (AMD EPYC).", "PBEsol+U search for the lowest filling of the orbitals (28 atoms, 2×2×2 k-mesh, spin-polarised, light settings): 6.5 min on 4 vCPUs (AMD EPYC).", "Together these used 2.3 vCPU-hours."]}}